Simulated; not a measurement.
{"material": "amorphous As₃₀Se₇₀", "nominal_atomic_percent": {"As": 30.0, "Se": 70.0}, "how_its_cells_were_made": "A learned potential (a NEP) cooled 6 melts of about 100 atoms (starting temperature 1200 K) at 0.7 K/ps, under 0.3 GPa, and another, PET-MAD, annealed them. VASP, in r²SCAN+rVV10 without spin, then relaxed each glass's atoms and volume at 0 K. The melts were cooled under a load, which was chosen to bring six trial glasses near their measured densities. So fast a quench leaves more disorder than a real glass has, and the composition may really crystallise or unmix.", "cell": "Number 2 of 6. One cell's values scatter about the glass's.", "atoms_in_the_cell": {"As": 30, "Se": 70}, "structure": {"method": "A learned potential's quench, last relaxed in r²SCAN+rVV10 by our DFT code.", "cubic_cell_side_angstrom": 14.389, "positions_angstrom": {"As": [[8.36, 10.52, 9.91], [12.67, 7.16, 2.74], [6.42, 8.96, 2.7], [1.88, 7.18, 4.81], [2.56, 4.76, 13.06], [13.34, 10.71, 12.87], [7.16, 13.65, 10.97], [4.95, 5.28, 6.08], [8.85, 8.47, 6.78], [0.3, 7.42, 11.96], [9.9, 0.4, 4.29], [5.29, 10.37, 7.88], [7.02, 10.86, 14.36], [4.84, 14.34, 0.29], [10.13, 4.93, 2.3], [12.73, 2.12, 10.91], [7.02, 6.41, 8.72], [14.09, 2.26, 1.4], [0.41, 12.45, 0.96], [8.6, 14.12, 0.14], [11.42, 11.86, 4.18], [0.23, 9.92, 10.23], [12.47, 2.96, 7.84], [9.32, 6.41, 11.74], [2.46, 12.24, 8.72], [2.49, 1.17, 2.53], [5.49, 3.05, 2.79], [2.27, 10.49, 3.98], [8.2, 0.6, 7.56], [11.28, 4.09, 13.33]], "Se": [[10.71, 2.86, 6.17], [6.69, 3.24, 0.73], [11.02, 8.51, 5.69], [13.06, 8.99, 8.65], [2.06, 2.25, 10.15], [3.2, 6.79, 6.85], [9.37, 1.82, 1.18], [11.21, 10.8, 6.3], [7.32, 0.86, 12.81], [10.73, 1.99, 12.2], [7.38, 11.53, 7.91], [9.16, 12.58, 3.6], [14.21, 2.48, 6.3], [4.45, 12.45, 13.18], [5.01, 10.18, 1.11], [3.61, 6.51, 11.74], [1.06, 4.46, 6.86], [0.33, 4.97, 12.11], [3.91, 4.88, 2.48], [11.24, 0.98, 2.34], [4.08, 12.22, 6.94], [11.78, 13.89, 5.51], [5.44, 8.97, 5.95], [0.22, 5.96, 1.74], [10.34, 12.36, 11.97], [7.17, 8.9, 12.84], [8.42, 9.62, 1.49], [8.92, 2.89, 7.69], [1.34, 0.17, 10.91], [9.78, 10.18, 12.47], [1.21, 11.39, 13.27], [13.06, 6.67, 8.73], [7.35, 3.83, 4.2], [0.28, 10.69, 2.62], [6.54, 0.59, 5.74], [0.46, 12.33, 7.4], [13.83, 6.13, 6.53], [0.94, 9.25, 5.6], [4.52, 1.36, 6.7], [8.56, 6.09, 6.85], [6.68, 1.02, 9.38], [5.49, 4.57, 8.28], [4.74, 13.51, 11.11], [12.48, 11.85, 0.46], [13.81, 0.49, 12.27], [13.32, 8.4, 13.72], [8.08, 5.82, 3.2], [6.8, 10.41, 4.59], [11.68, 5.47, 4.11], [2.44, 9.86, 9.32], [6.74, 13.64, 1.63], [13.75, 12.09, 9.45], [11.55, 5.49, 11.38], [6.12, 9.56, 10.9], [3.18, 8.4, 3.13], [3.71, 3.19, 5.5], [7.86, 5.0, 10.47], [3.62, 3.0, 11.73], [10.27, 12.25, 9.66], [8.99, 4.86, 13.58], [2.39, 8.08, 12.98], [5.03, 6.35, 1.02], [5.52, 4.81, 13.73], [1.82, 1.75, 0.28], [12.09, 0.86, 8.95], [9.51, 8.55, 9.13], [0.35, 3.99, 2.97], [10.93, 6.81, 1.06], [3.46, 13.38, 2.09], [0.17, 0.64, 3.14]]}}, "density": {"method": "The volume that VASP's r²SCAN+rVV10 gave after the learned potential's quench.", "known_error": "It was about 4% under the measured density in 32 chalcogenide glasses and films.", "g_per_cm3": 4.33}, "thermal_conductivity": {"method": "Calculated by the harmonic theory of Allen and Feldman, in r²SCAN+rVV10 without spin, by our plane-wave PAW DFT code. That relaxed the cell's atoms again at its volume, to 0.003 eV/Å, and found its force constants by perturbation theory, at 300 eV and Γ. They were interpolated to 4×4×4 wavevectors, with the long-ranged forces of the Born charges. A mode's diffusivity sums its couplings to the others by the heat flux, and we gave that sum's delta function a Gaussian's standard deviation of 0.37 meV, which is four spacings of the lower half of the modes. The modes have Bose–Einstein statistics, and the structure is frozen at every temperature. Anharmonicity, the long free paths of sound waves, any electrons' heat and a film's interfaces are left out.", "known_error": "It usually reads low, and it failed its check on changes. For about 35 chalcogenide glasses and films at room temperature, it gave a median of about 0.75 of the measured value, and 0.6 to 1.15 for eight in ten. Most bulk selenides read about 0.7, as did Ge₂Sb₂Te₅, the best-measured film, while one laboratory's films and two Te-rich glasses mostly read high. It followed the changes among bulk Ge–Ga–Se glasses, but among like tellurides it did worse than assuming none. Other temperatures are unchecked, and many such glasses soften or crystallise below 600 K.", "at_300_k_w_per_m_k": 0.146, "along_x_y_and_z_at_300_k_w_per_m_k": [0.15, 0.128, 0.16], "by_temperature_w_per_m_k": {"100 K": 0.133, "150 K": 0.14, "200 K": 0.144, "250 K": 0.145, "300 K": 0.146, "400 K": 0.147, "500 K": 0.148, "600 K": 0.148}}, "dielectric_response": {"method": "Perturbation theory in r²SCAN+rVV10 by our DFT code, on one shifted k-point, with the ions' part from the harmonic modes at Γ. One soft mode can dominate that part in a cell.", "known_error": "These weren't checked against measurements, and defect levels in a quenched cell's gap can inflate them. In 99 chalcogenide cells the electronic constant was a median 6% above that of a method in VASP, and the static one 9%. In this cell, the program warned that the k-points may be too few for this response.", "electronic_dielectric_constant": 8.05, "static_dielectric_constant": 10.9, "mean_born_charges_e": {"As": 1.75, "Se": -0.75}}, "run_times": ["r²SCAN+rVV10 relaxation, perturbation theory with a field and Allen–Feldman sums in our DFT code (100 atoms): 1,110 s on 16 vCPUs (AMD EPYC)."]}